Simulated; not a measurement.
{"formula": "Zr5Ga2Ge", "space_group": "I4/mcm", "property": "orbital make-up of the electronic states", "method": {"name": "r²SCAN, with Löwdin's projections of the states", "program": "our DFT code", "known_error": "In our tests on 61 crystals, our DFT code and VASP agreed within 0.05 eV on a centre and 1 point on a share nine times in ten, but another choice of orbitals often changes a share by 10 to 60% of itself, and typically moves a centre by 0.1 eV, or by 0.3 for an early metal's d and 0.7 for a metal's p."}, "notes": ["Our DFT code projects the states on free atoms' orbitals, made orthogonal by Löwdin's method, and our own script averages over energy, so counts and shares are approximate.", "A shell's centre is the mean energy of the middle 80% of its filled states, over all its element's atoms, and its marks are the means around their 10% and 90% points. Its count includes its share of the bonds, so a formally empty shell has one too.", "Energies are from the Fermi level, and states are counted down to −17 eV. A shell may have gaps between its marks, so its centre is a mean and needn't be a level. Weight in a distant band can pull a mark far out, and the centre too.", "Densities of states are of both spins, and are converged to about 5%, except beside narrow peaks and in dips. Those at the Fermi level are averaged over about 0.1 eV, so beside a steep edge they take in its tail.", "The rest of the states lies in shells that aren't named, such as most elements' outer s, or in no orbital, as between the atoms. Most metals' empty p shells aren't projected on, so their neighbours' counts and shares take in part of that weight.", "The remaining notes are on the crystal's structure and ground state.", "r²SCAN can give a metal moments that are too large, or that the real one lacks, and can choose the wrong order."], "structure": {"cell": {"a": 7.165, "c": 12.597}, "sites": [["Zr", "4c", 0, 0, 0], ["Zr", "16l", 0.1681, 0.6681, 0.1505], ["Ga", "8h", 0.3711, 0.8711, 0], ["Ge", "4a", 0, 0, 0.25]], "relaxed_in": "r²SCAN", "starting_structure": "a calculated one from the Alexandria database"}, "values": {"filled_shells": {"Zr 4d": {"electrons_per_atom": 3.0, "centre_eV": -1.6, "lower_mark_eV": -4.7, "upper_mark_eV": -0.4}, "Ga 4s": {"electrons_per_atom": 1.1, "centre_eV": -6.65, "lower_mark_eV": -8.0, "upper_mark_eV": -3.6}, "Ga 4p": {"electrons_per_atom": 2.4, "centre_eV": -2.18, "lower_mark_eV": -5.2, "upper_mark_eV": -0.7}, "Ge 4s": {"electrons_per_atom": 1.4, "centre_eV": -8.85, "lower_mark_eV": -9.3, "upper_mark_eV": -6.9}, "Ge 4p": {"electrons_per_atom": 3.2, "centre_eV": -2.72, "lower_mark_eV": -4.0, "upper_mark_eV": -1.4}}, "states_at_the_fermi_level_per_eV_per_atom": 0.68, "mean_states_per_eV_per_atom_in_ranges_from_the_fermi_level": {"−1.5 to 0 eV": 0.92, "−0.3 to 0 eV": 0.61, "0 to 0.3 eV": 0.85, "0 to 1.5 eV": 0.59}, "shares_at_the_fermi_level_percent": {"Zr 4d": 85, "Ga 4p": 7, "Ge 4p": 2, "Ga 4s": 1, "the rest": 6}, "states_at_the_fermi_level_per_eV_per_atom_of_its_element": {"Zr 4d": 0.92, "Ga 4s": 0.019, "Ga 4p": 0.18, "Ge 4s": 0.011, "Ge 4p": 0.087}}, "ground_state": {"method": "r²SCAN", "program": "our DFT code", "energy_above_hull_meV_per_atom": 52, "magnetic_order": "ferromagnetic"}, "notes_on_the_results": {"notes": ["Within 1.5 eV of the Fermi level the density of states, per eV and atom and averaged over about 0.1 eV, is highest (1.14) at the lower end of that range. Within 1.5 eV of the Fermi level it is lowest (0.37) at +1.30 eV."]}, "run_times": {"this_property": ["Our DFT code, r²SCAN single point with density of states (16 atoms, 6×6×6 k-mesh, 11×11×11 k-mesh for the density of states, spin-polarised): 73 s on 16 vCPUs (Intel Xeon)."]}}